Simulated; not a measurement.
{"formula": "SrMg2ZnF8", "space_group": "Cmmm", "property": "dielectric response", "method": {"name": "r²SCAN perturbation theory, at 0 K", "program": "dft", "known_error": "In our tests against measurements, in r²SCAN, electronic permittivities of main-group and closed-shell compounds were typically 4% too high (65 crystals), and static ones under 20 were 4% off (85, mostly measured at room temperature)."}, "notes": ["The indices and the reflectance, at normal incidence, hold well below the gap and above the vibrations, and the polarisability is by Clausius and Mossotti's relation. A single permittivity is a mean over directions, and the single index and the reflectance follow from the mean electronic permittivity. The principal indices are listed lowest first, and the birefringence is their spread.", "Tensors have x along a and y in the plane of a and b, and a Born tensor is that of the atom at its site's listed position, with a row for each direction of the field. An element's sites are numbered in the structure's order.", "The listed frequencies are harmonic, at Γ and transverse, with each degenerate set given once. Stability away from Γ wasn't calculated.", "The remaining notes are on the crystal's structure and ground state.", "The gap of a halide in r²SCAN is typically 25 to 35% too narrow, by our tests."], "structure": {"cell": {"a": 6.798, "b": 7.033, "c": 6.505}, "sites": [["Sr", "2a", 0, 0, 0], ["Mg", "4l", 0, 0.5, 0.2646], ["Zn", "2d", 0, 0, 0.5], ["F", "4i", 0, 0.3326, 0], ["F", "4j", 0, 0.3049, 0.5], ["F", "8o", 0.2128, 0, 0.2849]], "relaxed_in": "r²SCAN", "starting_structure": "a calculated one from the Alexandria database"}, "values": {"static_permittivity": 9.52, "electronic_permittivity": 2.08, "ionic_permittivity": 7.44, "refractive_index": 1.44, "principal_refractive_indices": [1.433, 1.439, 1.457], "birefringence": 0.024, "reflectance_below_the_gap": 0.033, "electronic_polarisability_Å3_per_formula_unit": 9.85, "static_permittivity_tensor": [[12.6, 0, 0], [0, 9.99, 0], [0, 0, 5.97]], "electronic_permittivity_tensor": [[2.05, 0, 0], [0, 2.07, 0], [0, 0, 2.12]], "born_charges_e": [{"site": "Sr", "mean": 2.39, "tensor": [[2.16, 0, 0], [0, 2.38, 0], [0, 0, 2.64]]}, {"site": "Mg", "mean": 2.09, "tensor": [[2.15, 0, 0], [0, 1.99, 0], [0, 0, 2.13]]}, {"site": "Zn", "mean": 2.19, "tensor": [[2.17, 0, 0], [0, 2.19, 0], [0, 0, 2.22]]}, {"site": "F1", "mean": -1.11, "tensor": [[-0.84, 0, 0], [0, -1.38, 0], [0, 0, -1.1]]}, {"site": "F2", "mean": -1.08, "tensor": [[-0.77, 0, 0], [0, -1.44, 0], [0, 0, -1.02]]}, {"site": "F3", "mean": -1.1, "tensor": [[-1.35, 0, 0.05], [0, -0.73, 0], [0.05, 0, -1.22]]}], "infrared_active_frequencies_cm-1": [41, 92, 135, 142, 172, 217, 232, 256, 286, 317, 321, 341, 360, 362, 370, 452, 472], "permittivity_that_each_adds": [2.58, 0.12, 1.99, 0.02, 0.28, 0.29, 0.0, 0.0, 0.84, 0.31, 0.0, 0.11, 0.52, 0.0, 0.0, 0.0, 0.37], "other_optical_frequencies_cm-1": [31, 146, 159, 160, 187, 217, 256, 273, 277, 297, 315, 344, 439, 462, 477, 510], "highest_polar_longitudinal_frequency_cm-1": 598}, "ground_state": {"method": "r²SCAN", "program": "dft", "energy_above_hull_meV_per_atom": 92, "magnetic_order": "none"}, "notes_on_the_results": {"notes": ["Of the 7.44 that the ions add to the mean permittivity, 2.58 comes from the vibration at 41 cm⁻¹ (kinetic energy 52% Sr, 36% F and 11% Zn), 1.99 from that at 135 cm⁻¹ (51% F and 48% Zn) and 0.84 from that at 286 cm⁻¹ (58% F and 37% Mg). The polar vibrations' mean frequency, weighted by what each adds and taken over inverse squares, is 66 cm⁻¹.", "The lowest optical vibration's kinetic energy is 100% F, and the highest one's 100% F.", "The structure's symmetry forbids piezoelectricity."]}, "run_times": {"this_property": ["r²SCAN DFPT Γ-point phonons, permittivity and Born charges with their ground state (12 atoms, 72 k-points, further k-points of its own for the field's response): 22 s on 16 vCPUs (Intel Xeon)."]}}